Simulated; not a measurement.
{"formula": "CaMn2SbO4", "space_group": "C2/c", "property": "band gap", "method": {"name": "HSE06, without phonons or spin–orbit coupling", "program": "dft", "known_error": "In our tests HSE06 left no gap in two magnets that are measured to have one of about 1 eV or more."}, "notes": ["Those differ slightly, which adds to the error of any difference between the runs, and can by itself fail a check.", "The calculation keeps the crystal's symmetry, so it could miss a gap that needs orbitals or charges to order, or atoms to pair.", "The remaining notes are on the crystal's structure and ground state.", "r²SCAN+U can choose the wrong magnetic order, or give one to a crystal that really has none."], "caution": "The crystal's structure or ground state is in some doubt; see the notes after the results.", "structure": {"cell": {"a": 8.833, "b": 9.066, "c": 6.571, "beta": 125.39}, "sites": [["Ca", "4c", 0.25, 0.25, 0], ["Mn", "4a", 0, 0, 0], ["Mn", "4d", 0.25, 0.25, 0.5], ["Sb", "4b", 0, 0.5, 0], ["O", "8f", 0.0311, 0.2486, 0.5364], ["O", "8f", 0.2001, 0.0116, 0.3869]], "relaxed_in": "r²SCAN+U (U = 1.7 eV on Mn)", "starting_structure": "a calculated one from the Alexandria database"}, "values": {"band_gap_eV": 0.0, "sizes_of_the_largest_moments_within_atomic_spheres_μB": {"Mn": 4.14}}, "ground_state": {"method": "r²SCAN+U", "program": "dft", "energy_above_hull_meV_per_atom": 288, "band_gap_eV": 0.0, "band_gap_with_spin_orbit_eV": 0.0, "magnetic_order": "ferrimagnetic", "kind_of_order_is_decided_in_this_method": false}, "notes_on_the_results": {"notes": ["The valence and conduction bands overlap, by at least 0.43 eV.", "Neither spin has a gap at the Fermi level in HSE06.", "The remaining notes are on the crystal's structure and ground state.", "Its opposed Mn moments are equal, as in an antiferromagnet, and it counts as ferrimagnetic only because no symmetry relates their sites.", "The crystal comes out as a metal with its U, which suits insulators: a U favours moments, and an order of charges or orbitals that would open a gap can be missed."]}, "run_times": {"this_property": ["HSE06 single point with band energies (16 atoms, 75 k-points, bands at 10 k-points, spin-polarised): 93 s on 16 vCPUs (AMD EPYC).", "PBEsol+U single point, 2 runs (16 atoms, 12 k-points, spin-polarised): 7 to 8 s each on 4 vCPUs (AMD EPYC).", "PBEsol+U search for the lowest filling of the orbitals (16 atoms, 12 k-points, spin-polarised, light settings): 9 s on 4 vCPUs (AMD EPYC).", "HSE06 single point with band energies (16 atoms, 75 k-points, bands at 10 k-points, spin-polarised): 8.0 min on 16 vCPUs (AMD EPYC).", "Together these used 2.6 vCPU-hours."]}}